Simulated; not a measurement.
{"series": "Core levels after a step on β-Si₃N₄(0001) with 6.0 NH₂ and 6.0 NH per nm²: MF₆ binds at N–H and loses F as HF", "what_changes": "the central atom M", "about": "These values are gathered from the members' own records, and the series may have further members that aren't given here. A pair of members is compared in the methods that have both. The methods disagree on it if two put it in opposite orders, each by more than any stated margin, and it's otherwise too close to tell if one is within that margin. Signs are counted likewise. A percentage is null where the mean size is within the margin. Agreement between methods doesn't show that they're right.", "quantities": [{"quantity": "F 1s binding energy from the clean face's vacuum level, in eV", "methods_and_checks": ["Plane-wave PAW DFT in VASP 6.6.1, as the difference of total energies with and without a core hole, corrected on a surface for the hole's periodic images. Each functional takes the same structure, which r²SCAN+rVV10 in our DFT code relaxed, mostly from a learned potential's proposal. Each element's binding energies are tied to one measured line, so the functionals' agreement on their size shows little, and it's their changes between members that test them. The runs have a frozen core, and on our test molecules r²SCAN's 2p shifts of Al, Si, P and S were on average 6 to 7% larger than all-electron PySCF's, by up to 0.6 eV, and some metals' were off by as large a share or more. A small shift whose initial- and final-state parts nearly cancel can be off by a larger one. A member with unlike atoms of an element gives the sort that its note names. Unless the quantity names an element, that atom can be of another element from one member to the next, as the one that binds comes first. Outside metals each face has its own zero, its vacuum level, so a change of binding energy between faces includes that of their potentials, and spectra wouldn't show it as it stands. Members can differ in their site and coverage, and their own records have the known errors."], "members": [{"member": "Mo", "note": "1s of F in F5Mo, bonded to Mo; the mean of 1 at 686.77 and 4 at 687.89 in r²SCAN; its own record has a doubt; its sort is unchecked against measurements. At least one line's energy was slow to settle, probably as electrons drifted into a level that the hole pulls down, so every functional's value may include some or all of that transfer.", "r²SCAN": 687.66, "HSE06": 687.62, "PBEsol": 687.69}, {"member": "W", "note": "1s of F in F5W, bonded to W; the mean of 1 at 687.25 and 4 at 688.39 in r²SCAN; its own record has a doubt; its sort is unchecked against measurements. At least one line's energy was slow to settle, probably as electrons drifted into a level that the hole pulls down, so every functional's value may include some or all of that transfer.", "r²SCAN": 688.16, "HSE06": 688.12, "PBEsol": 688.18}], "agreement": {"margin": 0.1, "all methods": {"on_each_member's_sign": {"agree": 2, "disagree": 0}, "on_each_pair's_order": {"agree": 1, "disagree": 0}}, "HSE06 against r²SCAN": {"on_each_member's_sign": {"agree": 2, "disagree": 0}, "on_each_pair's_order": {"agree": 1, "disagree": 0}, "mean_difference": -0.04, "mean_absolute_difference_as_percent_of_the_mean_size": 0.0, "mean_absolute_difference_in_changes_between_members_as_percent_of_their_mean_size": 0.0}, "PBEsol against r²SCAN": {"on_each_member's_sign": {"agree": 2, "disagree": 0}, "on_each_pair's_order": {"agree": 1, "disagree": 0}, "mean_difference": 0.025, "mean_absolute_difference_as_percent_of_the_mean_size": 0.0, "mean_absolute_difference_in_changes_between_members_as_percent_of_their_mean_size": 2.0}}}, {"quantity": "shift from the substrate's own line, of a surface atom that the species has changed, in eV", "methods_and_checks": ["Plane-wave PAW DFT in VASP 6.6.1, as the difference of total energies with and without a core hole, corrected on a surface for the hole's periodic images. Each functional takes the same structure, which r²SCAN+rVV10 in our DFT code relaxed, mostly from a learned potential's proposal. Each element's binding energies are tied to one measured line, so the functionals' agreement on their size shows little, and it's their changes between members that test them. The runs have a frozen core, and on our test molecules r²SCAN's 2p shifts of Al, Si, P and S were on average 6 to 7% larger than all-electron PySCF's, by up to 0.6 eV, and some metals' were off by as large a share or more. A small shift whose initial- and final-state parts nearly cancel can be off by a larger one. A member with unlike atoms of an element gives the sort that its note names. Unless the quantity names an element, that atom can be of another element from one member to the next, as the one that binds comes first. Outside metals each face has its own zero, its vacuum level, so a change of binding energy between faces includes that of their potentials, and spectra wouldn't show it as it stands. Members can differ in their site and coverage, and their own records have the known errors."], "members": [{"member": "Mo", "note": "1s of surface N bonded to Si, and to Mo of the species; its own record has a doubt; its sort is unchecked against measurements. Its energy was slow to settle, probably as electrons drifted into a level that the hole pulls down, so every functional's value may include some or all of that transfer.", "HSE06": 0.38, "PBEsol": 0.11}, {"member": "W", "note": "1s of surface N bonded to Si, and to W of the species; its own record has a doubt; its sort is unchecked against measurements", "r²SCAN": -0.03, "HSE06": 0.11, "PBEsol": -0.03}]}]}